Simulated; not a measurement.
{"formula": "CuInSiTe4", "space_group": "I-4", "property": "surface energy and band edges", "of": {"face": "(0 0 1)", "terminations": ["half a plane of Si, with 2 Te at 1.26 Å beneath it as cut", "half a plane of Si, with 2 Te at 1.26 Å beneath it as cut"]}, "method": {"name": "r²SCAN+rVV10 on a slab, with HSE06 for the band edges that are marked so", "program": "dft", "known_error": "In our tests on ten faces, ionisation energies were on average 0.4 eV off in HSE06 and 0.8 in r²SCAN, and up to 1.1 and 1.7 too low (MgO), and seven faces' affinities 0.3 and 0.4 eV off on average, and up to 0.9 and 1.2; the surface energy is untested."}, "notes": ["The band edges are the crystal's own, and leave out the face's states in the gap, which either side may hold.", "The cut leaves half of one plane on each side, and a face that ends in a whole plane can have very different values.", "The cut breaks 5.2 Si–Te (2.53 Å) bonds per nm², for the two new faces together.", "The slab's two sides end in the same planes, but their atoms may lie differently, so its energy and stress are their means, and any pair of numbers has one for each.", "The slab is bare and stoichiometric. A learned potential (PET-OMat) chose its cut and starting positions, from which r²SCAN+rVV10 relaxed it, with its middle held. A reconstruction may have been missed.", "The remaining notes are on the crystal's structure and ground state.", "r²SCAN+rVV10 puts Cu's and Ag's filled d levels too high, so such a compound's gap is typically 0.6 to 1.1 eV too narrow, and can close.", "With spin–orbit coupling a gap in r²SCAN+rVV10 is usually too narrow, so it needn't be nearer the real one than the gap without."], "caution": "Some of these results are doubtful; see the notes after them.", "structure": {"cell": {"a": 6.192, "c": 11.266}, "sites": [["Cu", "2a", 0, 0, 0], ["In", "2b", 0, 0, 0.5], ["Si", "2c", 0, 0.5, 0.25], ["Te", "8g", 0.2335, 0.2324, 0.1383]], "relaxed_in": "r²SCAN+rVV10", "starting_structure": "a calculated one, made by putting other elements into a structure from the Materials Project or the Crystallography Open Database and relaxing it with the learned potential PET-OMat", "slab": {"atoms": 56, "thickness_A": 22.5, "surface_cell": {"a": 6.19, "b": 12.38, "gamma": 90.0}}}, "values": {"mean_surface_energy_J_per_m2": 0.55, "ionisation_energy_eV": [5.25, 5.28], "electron_affinity_eV": [4.01, 4.03], "ionisation_energy_hse06_eV": [5.55, 5.56], "electron_affinity_hse06_eV": [3.8, 3.82], "empty_surface_states_below_conduction_bottom_eV": 0.2, "mean_tensile_surface_stress_averaged_over_directions_N_per_m": 0.9, "outer_atoms_move_out_from_slab_middle_A": [{"Si": -0.98}, {"Si": -0.98}]}, "ground_state": {"method": "r²SCAN+rVV10", "program": "dft", "energy_above_hull_meV_per_atom": 18, "magnetic_order": "none"}, "notes_on_the_results": {"notes": ["Relaxing forms new Cu–Si bonds of 2.45 Å.", "It moves Si atoms by up to 1.9 Å, so the values are of a face that has rearranged, and may no longer end as it was cut.", "The final run, on a finer mesh than the relaxation's, leaves forces of up to 0.13 eV/Å, so the moves are rough.", "The values leave out spin–orbit coupling, which takes the crystal's gap from 1.24 to 1.04 eV, and can move both band edges.", "Another cut of this face gives 0.56 J/m², as the mean of its two sides.", "Another cut of this face gives 0.64 J/m², as the mean of its two sides."]}, "run_times": {"this_property": ["The learned potential PET-OMat, first guess at the structure, which DFT may not use (7 atoms): 9 s on 4 vCPUs (Intel Xeon).", "The learned potential PET-OMat, screening and relaxations of candidate slabs, 4 runs (at most 128 atoms): from 42 s (1 face) to 3.5 min (13 faces) on 16 vCPUs (AMD EPYC), summing to 6.3 min.", "r²SCAN+rVV10 single point, 26 runs: from 8 s (14 atoms, 40 k-points) to 3.5 min (56 atoms, 45 k-points, cell with vacuum) on 16 vCPUs, summing to 30 min.", "r²SCAN+rVV10 single point, 10 runs: from 5 s (7 atoms, 64 k-points) to 1.9 min (7 atoms, 864 k-points) on 4 vCPUs, summing to 6.6 min.", "r²SCAN+rVV10 relaxation in a fixed cell, 10 runs (cell with vacuum): from 26 s (21 atoms, 9 k-points, 5 steps) to 3.3 min (56 atoms, 8 k-points, 7 steps) on 16 vCPUs, summing to 15 min.", "r²SCAN+rVV10 single point with band energies, 5 runs (cell with vacuum): from 47 s (28 atoms, 16 k-points, bands at 20 k-points) to 2.9 min (56 atoms, 8 k-points, bands at 17 k-points) on 16 vCPUs (Intel Xeon), summing to 11 min.", "r²SCAN+rVV10 single point with band energies, 2 runs (7 atoms, bands at 1 k-point): 6 s (32 k-points) and 7 s (75 k-points) on 4 vCPUs (Intel Xeon).", "HSE06 single point with band energies (7 atoms, 75 k-points, bands at 6 k-points): 20 s on 16 vCPUs (Intel Xeon).", "HSE06 single point, 5 runs (cell with vacuum): from 27 s (21 atoms, 4 k-points) to 6.1 min (42 atoms, 6 k-points) on 16 vCPUs (Intel Xeon), summing to 13 min.", "Together these used 21 vCPU-hours.", "These runs were for 6 cuts of its faces together."]}}